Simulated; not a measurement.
{"series": "A molecule breaks one of a surface atom's bonds (the etchant: HF; the proton's relay: H₂O; the atom's end groups: (OH); the atom's bonds to the solid: 3; the kind of bond: one to the solid)", "what_changes": "the surface and its site, and where an atom has unlike bonds the one that breaks", "about": "These values are gathered from the members' own records, and the series may have further members that aren't given here. A pair of members is compared in the methods that have both. The methods disagree on it if two put it in opposite orders, each by more than any stated margin, and it's otherwise too close to tell if one is within that margin. Signs are counted likewise. A percentage is null where the mean size is within the margin. Agreement between methods doesn't show that they're right.", "quantities": [{"quantity": "the barrier from the lowest earlier minimum on the surface to the saddle, in eV", "methods_and_checks": [{"for": ["Si(100)-(2×1), with one OH and one H on each dimer, and every OH on the same side of the row; site 1; (*Si)₂(*SiH)Si(OH); bond to *Si (a back bond)", "Si(100)-(2×1), with one OH and one H on each dimer, and every OH on the same side of the row; site 1; (*Si)₂(*SiH)Si(OH); bond to *SiH (a dimer bond)"], "about": "Plane-wave PAW DFT on slabs in the DFT code, with no zero-point terms. A learned potential proposed the structures, r²SCAN+rVV10 converged them, and any other method is a single point on those. Where 17 saddles from the same search were set against experiments, mostly for small molecules on silicon and metals, r²SCAN+rVV10's energy from the gas was off by 0.38 eV on average (70% of their mean size), and too low in 16. Against seven measured activation energies of eliminations from silanes, halodisilanes and germanes in the gas, r²SCAN+rVV10 with zero-point terms was off by 0.18 eV on average (8%), and missed our mark on the changes between like reactions (0.28 eV off, or about 100% of their mean size). On those molecules ωB97M-V (7%) and CCSD(T) (5%) met our marks. The highest step of one atom's removal didn't predict the measured activation energies of eight whole etches of Si and SiO₂, and missed our mark. Three of those, all by halogens or their atoms, had a stage for which no path to a stable product was found, and the other five were off by 0.8 eV on average (about 80%). RPBE has no dispersion term, so can put a state that dispersion binds, as it does a large adsorbed molecule, far too high. The methods' agreement is therefore also counted without it."}, {"for": ["amorphous SiO₂ with 4.1 OH per nm²; site 1; (*O)₃Si(OH); bond to *O (a back bond)", "amorphous SiO₂ with 4.1 OH per nm²; site 3; (*O)₃Si(OH); bond to *O (a back bond)", "α-cristobalite SiO₂(101) with 4.9 single silanols per nm²; site 1; (*O)₃Si(OH); bond to *O (a back bond)"], "about": "Plane-wave PAW DFT on slabs in the DFT code, with no zero-point terms. A learned potential proposed the structures, r²SCAN+rVV10 converged them, and any other method is a single point on those. Where 17 saddles from the same search were set against experiments, mostly for small molecules on silicon and metals, r²SCAN+rVV10's energy from the gas was off by 0.38 eV on average (70% of their mean size), and too low in 16. Against seven measured activation energies of eliminations from silanes, halodisilanes and germanes in the gas, r²SCAN+rVV10 with zero-point terms was off by 0.18 eV on average (8%), and missed our mark on the changes between like reactions (0.28 eV off, or about 100% of their mean size). On those molecules ωB97M-V (7%) and CCSD(T) (5%) met our marks. The highest step of one atom's removal didn't predict the measured activation energies of eight whole etches of Si and SiO₂, and missed our mark. Three of those, all by halogens or their atoms, had a stage for which no path to a stable product was found, and the other five were off by 0.8 eV on average (about 80%). RPBE has no dispersion term, so can put a state that dispersion binds, as it does a large adsorbed molecule, far too high. The methods' agreement is therefore also counted without it. A value “on a cluster” is a hybrid's on the slab, corrected to the named method on a cluster that is cut from it, and so isn't independent of that hybrid's."}], "members": [{"member": "Si(100)-(2×1), with one OH and one H on each dimer, and every OH on the same side of the row; site 1; (*Si)₂(*SiH)Si(OH); bond to *Si (a back bond)", "note": "A proton is held on the way by the surface's own O, so the surface helps this path as a base or a relay would. ", "r²SCAN+rVV10": 1.46, "HSE06-D3(BJ)": 1.61, "rev-vdW-DF2": 1.48, "RPBE": 1.75, "ωB97M-V": 1.49}, {"member": "Si(100)-(2×1), with one OH and one H on each dimer, and every OH on the same side of the row; site 1; (*Si)₂(*SiH)Si(OH); bond to *SiH (a dimer bond)", "note": "No path was found."}, {"member": "amorphous SiO₂ with 4.1 OH per nm²; site 1; (*O)₃Si(OH); bond to *O (a back bond)", "note": "Its own record lists a doubt.", "r²SCAN+rVV10": 0.91, "CCSD(T) on a cluster": 1.02, "HSE06-D3(BJ)": 1.12, "rev-vdW-DF2": 1.04, "RPBE": 1.44, "ωB97M-V": 0.97}, {"member": "amorphous SiO₂ with 4.1 OH per nm²; site 3; (*O)₃Si(OH); bond to *O (a back bond)", "note": "Its own record lists a doubt. It counts from an adsorbed form off the path, in which one gas lies 5.3 Å from the nearest of the surface's reacting atoms, and 0.44 eV of it in r²SCAN+rVV10 is only the rise from there to the path's start.", "r²SCAN+rVV10": 1.05, "CCSD(T) on a cluster": 1.09, "HSE06-D3(BJ)": 1.21, "rev-vdW-DF2": 1.1, "RPBE": 1.45, "ωB97M-V": 1.0}, {"member": "α-cristobalite SiO₂(101) with 4.9 single silanols per nm²; site 1; (*O)₃Si(OH); bond to *O (a back bond)", "r²SCAN+rVV10": 1.2, "CCSD(T) on a cluster": 1.28, "HSE06-D3(BJ)": 1.32, "rev-vdW-DF2": 1.21, "RPBE": 1.35, "ωB97M-V": 1.2}], "agreement": {"margin": 0.03, "all methods but RPBE and CCSD(T) on a cluster": {"on_each_member's_sign": {"agree": 4, "disagree": 0}, "on_each_pair's_order": {"agree": 5, "disagree": 0, "too_close_to_tell": 1}}, "all methods": {"on_each_member's_sign": {"agree": 4, "disagree": 0}, "on_each_pair's_order": {"agree": 3, "disagree": 2, "too_close_to_tell": 1}}, "HSE06-D3(BJ) against r²SCAN+rVV10": {"on_each_member's_sign": {"agree": 4, "disagree": 0}, "on_each_pair's_order": {"agree": 6, "disagree": 0}, "mean_difference": 0.16, "mean_absolute_difference_as_percent_of_the_mean_size": 13.9, "mean_absolute_difference_in_changes_between_members_as_percent_of_their_mean_size": 15.6}, "rev-vdW-DF2 against r²SCAN+rVV10": {"on_each_member's_sign": {"agree": 4, "disagree": 0}, "on_each_pair's_order": {"agree": 6, "disagree": 0}, "mean_difference": 0.0525, "mean_absolute_difference_as_percent_of_the_mean_size": 4.5, "mean_absolute_difference_in_changes_between_members_as_percent_of_their_mean_size": 21.7}, "ωB97M-V against r²SCAN+rVV10": {"on_each_member's_sign": {"agree": 4, "disagree": 0}, "on_each_pair's_order": {"agree": 5, "disagree": 0, "too_close_to_tell": 1}, "mean_difference": 0.01, "mean_absolute_difference_as_percent_of_the_mean_size": 3.0, "mean_absolute_difference_in_changes_between_members_as_percent_of_their_mean_size": 20.0}, "RPBE against r²SCAN+rVV10": {"on_each_member's_sign": {"agree": 4, "disagree": 0}, "on_each_pair's_order": {"agree": 3, "disagree": 2, "too_close_to_tell": 1}, "mean_difference": 0.343, "mean_absolute_difference_as_percent_of_the_mean_size": 29.7, "mean_absolute_difference_in_changes_between_members_as_percent_of_their_mean_size": 69.4}, "CCSD(T) on a cluster against r²SCAN+rVV10": {"on_each_member's_sign": {"agree": 3, "disagree": 0}, "on_each_pair's_order": {"agree": 3, "disagree": 0}, "mean_difference": 0.0767, "mean_absolute_difference_as_percent_of_the_mean_size": 7.3, "mean_absolute_difference_in_changes_between_members_as_percent_of_their_mean_size": 24.1}}}, {"quantity": "the largest rise on the whole way from the reactants to the products, any desorption included, in eV", "methods_and_checks": [{"for": ["Si(100)-(2×1), with one OH and one H on each dimer, and every OH on the same side of the row; site 1; (*Si)₂(*SiH)Si(OH); bond to *Si (a back bond)", "Si(100)-(2×1), with one OH and one H on each dimer, and every OH on the same side of the row; site 1; (*Si)₂(*SiH)Si(OH); bond to *SiH (a dimer bond)"], "about": "Plane-wave PAW DFT on slabs in the DFT code, with no zero-point terms. A learned potential proposed the structures, r²SCAN+rVV10 converged them, and any other method is a single point on those. Where 17 saddles from the same search were set against experiments, mostly for small molecules on silicon and metals, r²SCAN+rVV10's energy from the gas was off by 0.38 eV on average (70% of their mean size), and too low in 16. Against seven measured activation energies of eliminations from silanes, halodisilanes and germanes in the gas, r²SCAN+rVV10 with zero-point terms was off by 0.18 eV on average (8%), and missed our mark on the changes between like reactions (0.28 eV off, or about 100% of their mean size). On those molecules ωB97M-V (7%) and CCSD(T) (5%) met our marks. The highest step of one atom's removal didn't predict the measured activation energies of eight whole etches of Si and SiO₂, and missed our mark. Three of those, all by halogens or their atoms, had a stage for which no path to a stable product was found, and the other five were off by 0.8 eV on average (about 80%). RPBE has no dispersion term, so can put a state that dispersion binds, as it does a large adsorbed molecule, far too high. The methods' agreement is therefore also counted without it."}, {"for": ["amorphous SiO₂ with 4.1 OH per nm²; site 1; (*O)₃Si(OH); bond to *O (a back bond)", "amorphous SiO₂ with 4.1 OH per nm²; site 3; (*O)₃Si(OH); bond to *O (a back bond)", "α-cristobalite SiO₂(101) with 4.9 single silanols per nm²; site 1; (*O)₃Si(OH); bond to *O (a back bond)"], "about": "Plane-wave PAW DFT on slabs in the DFT code, with no zero-point terms. A learned potential proposed the structures, r²SCAN+rVV10 converged them, and any other method is a single point on those. Where 17 saddles from the same search were set against experiments, mostly for small molecules on silicon and metals, r²SCAN+rVV10's energy from the gas was off by 0.38 eV on average (70% of their mean size), and too low in 16. Against seven measured activation energies of eliminations from silanes, halodisilanes and germanes in the gas, r²SCAN+rVV10 with zero-point terms was off by 0.18 eV on average (8%), and missed our mark on the changes between like reactions (0.28 eV off, or about 100% of their mean size). On those molecules ωB97M-V (7%) and CCSD(T) (5%) met our marks. The highest step of one atom's removal didn't predict the measured activation energies of eight whole etches of Si and SiO₂, and missed our mark. Three of those, all by halogens or their atoms, had a stage for which no path to a stable product was found, and the other five were off by 0.8 eV on average (about 80%). RPBE has no dispersion term, so can put a state that dispersion binds, as it does a large adsorbed molecule, far too high. The methods' agreement is therefore also counted without it. A value “on a cluster” is a hybrid's on the slab, corrected to the named method on a cluster that is cut from it, and so isn't independent of that hybrid's."}], "members": [{"member": "Si(100)-(2×1), with one OH and one H on each dimer, and every OH on the same side of the row; site 1; (*Si)₂(*SiH)Si(OH); bond to *Si (a back bond)", "note": "A proton is held on the way by the surface's own O, so the surface helps this path as a base or a relay would. ", "r²SCAN+rVV10": 1.46, "HSE06-D3(BJ)": 1.61, "rev-vdW-DF2": 1.48, "RPBE": 1.75, "ωB97M-V": 1.49}, {"member": "Si(100)-(2×1), with one OH and one H on each dimer, and every OH on the same side of the row; site 1; (*Si)₂(*SiH)Si(OH); bond to *SiH (a dimer bond)", "note": "No path was found."}, {"member": "amorphous SiO₂ with 4.1 OH per nm²; site 1; (*O)₃Si(OH); bond to *O (a back bond)", "note": "Its own record lists a doubt.", "r²SCAN+rVV10": 0.91, "CCSD(T) on a cluster": 1.02, "HSE06-D3(BJ)": 1.12, "rev-vdW-DF2": 1.04, "RPBE": 1.44, "ωB97M-V": 0.97}, {"member": "amorphous SiO₂ with 4.1 OH per nm²; site 3; (*O)₃Si(OH); bond to *O (a back bond)", "note": "Its own record lists a doubt. It counts from an adsorbed form off the path, in which one gas lies 5.3 Å from the nearest of the surface's reacting atoms, and 0.44 eV of it in r²SCAN+rVV10 is only the rise from there to the path's start. It includes the relay's own desorption. In r²SCAN+rVV10 its surface after the step lies 1.69 eV above the lowest product found, so a better way to the gas may need up to that much less.", "r²SCAN+rVV10": 1.46, "CCSD(T) on a cluster": 1.26, "HSE06-D3(BJ)": 1.53, "rev-vdW-DF2": 1.47, "RPBE": 1.45, "ωB97M-V": 1.27}, {"member": "α-cristobalite SiO₂(101) with 4.9 single silanols per nm²; site 1; (*O)₃Si(OH); bond to *O (a back bond)", "note": "It includes the relay's own desorption. In r²SCAN+rVV10 its surface after the step lies 0.44 eV above the lowest product found, so a better way to the gas may need up to that much less.", "r²SCAN+rVV10": 1.41, "CCSD(T) on a cluster": 1.28, "HSE06-D3(BJ)": 1.43, "rev-vdW-DF2": 1.47, "RPBE": 1.36, "ωB97M-V": 1.27}], "agreement": {"margin": 0.03, "all methods but RPBE and CCSD(T) on a cluster": {"on_each_member's_sign": {"agree": 4, "disagree": 0}, "on_each_pair's_order": {"agree": 3, "disagree": 0, "too_close_to_tell": 3}}, "all methods": {"on_each_member's_sign": {"agree": 4, "disagree": 0}, "on_each_pair's_order": {"agree": 1, "disagree": 1, "too_close_to_tell": 4}}, "HSE06-D3(BJ) against r²SCAN+rVV10": {"on_each_member's_sign": {"agree": 4, "disagree": 0}, "on_each_pair's_order": {"agree": 5, "disagree": 0, "too_close_to_tell": 1}, "mean_difference": 0.113, "mean_absolute_difference_as_percent_of_the_mean_size": 8.6, "mean_absolute_difference_in_changes_between_members_as_percent_of_their_mean_size": 38.2}, "rev-vdW-DF2 against r²SCAN+rVV10": {"on_each_member's_sign": {"agree": 4, "disagree": 0}, "on_each_pair's_order": {"agree": 3, "disagree": 0, "too_close_to_tell": 3}, "mean_difference": 0.055, "mean_absolute_difference_as_percent_of_the_mean_size": 4.2, "mean_absolute_difference_in_changes_between_members_as_percent_of_their_mean_size": 23.5}, "ωB97M-V against r²SCAN+rVV10": {"on_each_member's_sign": {"agree": 4, "disagree": 0}, "on_each_pair's_order": {"agree": 4, "disagree": 0, "too_close_to_tell": 2}, "mean_difference": -0.06, "mean_absolute_difference_as_percent_of_the_mean_size": 8.0, "mean_absolute_difference_in_changes_between_members_as_percent_of_their_mean_size": 54.1}, "RPBE against r²SCAN+rVV10": {"on_each_member's_sign": {"agree": 4, "disagree": 0}, "on_each_pair's_order": {"agree": 3, "disagree": 1, "too_close_to_tell": 2}, "mean_difference": 0.19, "mean_absolute_difference_as_percent_of_the_mean_size": 16.8, "mean_absolute_difference_in_changes_between_members_as_percent_of_their_mean_size": 120.0}, "CCSD(T) on a cluster against r²SCAN+rVV10": {"on_each_member's_sign": {"agree": 3, "disagree": 0}, "on_each_pair's_order": {"agree": 2, "disagree": 0, "too_close_to_tell": 1}, "mean_difference": -0.0733, "mean_absolute_difference_as_percent_of_the_mean_size": 11.6, "mean_absolute_difference_in_changes_between_members_as_percent_of_their_mean_size": 56.4}}}, {"quantity": "the saddle's energy from the gas, in eV", "methods_and_checks": [{"for": ["Si(100)-(2×1), with one OH and one H on each dimer, and every OH on the same side of the row; site 1; (*Si)₂(*SiH)Si(OH); bond to *Si (a back bond)", "Si(100)-(2×1), with one OH and one H on each dimer, and every OH on the same side of the row; site 1; (*Si)₂(*SiH)Si(OH); bond to *SiH (a dimer bond)"], "about": "Plane-wave PAW DFT on slabs in the DFT code, with no zero-point terms. A learned potential proposed the structures, r²SCAN+rVV10 converged them, and any other method is a single point on those. Where 17 saddles from the same search were set against experiments, mostly for small molecules on silicon and metals, r²SCAN+rVV10's energy from the gas was off by 0.38 eV on average (70% of their mean size), and too low in 16. Against seven measured activation energies of eliminations from silanes, halodisilanes and germanes in the gas, r²SCAN+rVV10 with zero-point terms was off by 0.18 eV on average (8%), and missed our mark on the changes between like reactions (0.28 eV off, or about 100% of their mean size). On those molecules ωB97M-V (7%) and CCSD(T) (5%) met our marks. The highest step of one atom's removal didn't predict the measured activation energies of eight whole etches of Si and SiO₂, and missed our mark. Three of those, all by halogens or their atoms, had a stage for which no path to a stable product was found, and the other five were off by 0.8 eV on average (about 80%). RPBE has no dispersion term, so can put a state that dispersion binds, as it does a large adsorbed molecule, far too high. The methods' agreement is therefore also counted without it."}, {"for": ["amorphous SiO₂ with 4.1 OH per nm²; site 1; (*O)₃Si(OH); bond to *O (a back bond)", "amorphous SiO₂ with 4.1 OH per nm²; site 3; (*O)₃Si(OH); bond to *O (a back bond)", "α-cristobalite SiO₂(101) with 4.9 single silanols per nm²; site 1; (*O)₃Si(OH); bond to *O (a back bond)"], "about": "Plane-wave PAW DFT on slabs in the DFT code, with no zero-point terms. A learned potential proposed the structures, r²SCAN+rVV10 converged them, and any other method is a single point on those. Where 17 saddles from the same search were set against experiments, mostly for small molecules on silicon and metals, r²SCAN+rVV10's energy from the gas was off by 0.38 eV on average (70% of their mean size), and too low in 16. Against seven measured activation energies of eliminations from silanes, halodisilanes and germanes in the gas, r²SCAN+rVV10 with zero-point terms was off by 0.18 eV on average (8%), and missed our mark on the changes between like reactions (0.28 eV off, or about 100% of their mean size). On those molecules ωB97M-V (7%) and CCSD(T) (5%) met our marks. The highest step of one atom's removal didn't predict the measured activation energies of eight whole etches of Si and SiO₂, and missed our mark. Three of those, all by halogens or their atoms, had a stage for which no path to a stable product was found, and the other five were off by 0.8 eV on average (about 80%). RPBE has no dispersion term, so can put a state that dispersion binds, as it does a large adsorbed molecule, far too high. The methods' agreement is therefore also counted without it. A value “on a cluster” is a hybrid's on the slab, corrected to the named method on a cluster that is cut from it, and so isn't independent of that hybrid's."}], "members": [{"member": "Si(100)-(2×1), with one OH and one H on each dimer, and every OH on the same side of the row; site 1; (*Si)₂(*SiH)Si(OH); bond to *Si (a back bond)", "note": "A proton is held on the way by the surface's own O, so the surface helps this path as a base or a relay would. ", "r²SCAN+rVV10": -0.02, "HSE06-D3(BJ)": 0.24, "rev-vdW-DF2": 0.09, "RPBE": 1.08, "ωB97M-V": 0.18}, {"member": "Si(100)-(2×1), with one OH and one H on each dimer, and every OH on the same side of the row; site 1; (*Si)₂(*SiH)Si(OH); bond to *SiH (a dimer bond)", "note": "No path was found."}, {"member": "amorphous SiO₂ with 4.1 OH per nm²; site 1; (*O)₃Si(OH); bond to *O (a back bond)", "note": "Its own record lists a doubt.", "r²SCAN+rVV10": -0.5, "CCSD(T) on a cluster": -0.21, "HSE06-D3(BJ)": -0.23, "rev-vdW-DF2": -0.33, "RPBE": 0.59, "ωB97M-V": -0.31}, {"member": "amorphous SiO₂ with 4.1 OH per nm²; site 3; (*O)₃Si(OH); bond to *O (a back bond)", "note": "Its own record lists a doubt.", "r²SCAN+rVV10": -0.4, "CCSD(T) on a cluster": -0.09, "HSE06-D3(BJ)": -0.11, "rev-vdW-DF2": -0.25, "RPBE": 0.67, "ωB97M-V": -0.22}, {"member": "α-cristobalite SiO₂(101) with 4.9 single silanols per nm²; site 1; (*O)₃Si(OH); bond to *O (a back bond)", "r²SCAN+rVV10": -0.28, "CCSD(T) on a cluster": 0.08, "HSE06-D3(BJ)": -0.06, "rev-vdW-DF2": -0.16, "RPBE": 0.65, "ωB97M-V": -0.05}], "agreement": {"margin": 0.03, "all methods but RPBE and CCSD(T) on a cluster": {"on_each_member's_sign": {"agree": 3, "disagree": 0, "too_close_to_tell": 1}, "on_each_pair's_order": {"agree": 6, "disagree": 0}}, "all methods": {"on_each_member's_sign": {"agree": 0, "disagree": 3, "too_close_to_tell": 1}, "on_each_pair's_order": {"agree": 5, "disagree": 0, "too_close_to_tell": 1}}, "HSE06-D3(BJ) against r²SCAN+rVV10": {"on_each_member's_sign": {"agree": 3, "disagree": 0, "too_close_to_tell": 1}, "on_each_pair's_order": {"agree": 6, "disagree": 0}, "mean_difference": 0.26, "mean_absolute_difference_as_percent_of_the_mean_size": 86.7, "mean_absolute_difference_in_changes_between_members_as_percent_of_their_mean_size": 14.1}, "rev-vdW-DF2 against r²SCAN+rVV10": {"on_each_member's_sign": {"agree": 3, "disagree": 0, "too_close_to_tell": 1}, "on_each_pair's_order": {"agree": 6, "disagree": 0}, "mean_difference": 0.138, "mean_absolute_difference_as_percent_of_the_mean_size": 45.8, "mean_absolute_difference_in_changes_between_members_as_percent_of_their_mean_size": 13.5}, "ωB97M-V against r²SCAN+rVV10": {"on_each_member's_sign": {"agree": 3, "disagree": 0, "too_close_to_tell": 1}, "on_each_pair's_order": {"agree": 6, "disagree": 0}, "mean_difference": 0.2, "mean_absolute_difference_as_percent_of_the_mean_size": 66.7, "mean_absolute_difference_in_changes_between_members_as_percent_of_their_mean_size": 10.3}, "RPBE against r²SCAN+rVV10": {"on_each_member's_sign": {"agree": 0, "disagree": 3, "too_close_to_tell": 1}, "on_each_pair's_order": {"agree": 5, "disagree": 0, "too_close_to_tell": 1}, "mean_difference": 1.05, "mean_absolute_difference_as_percent_of_the_mean_size": 349.2, "mean_absolute_difference_in_changes_between_members_as_percent_of_their_mean_size": 34.0}, "CCSD(T) on a cluster against r²SCAN+rVV10": {"on_each_member's_sign": {"agree": 2, "disagree": 1}, "on_each_pair's_order": {"agree": 3, "disagree": 0}, "mean_difference": 0.32, "mean_absolute_difference_as_percent_of_the_mean_size": 81.4, "mean_absolute_difference_in_changes_between_members_as_percent_of_their_mean_size": 31.8}}}, {"quantity": "the adsorption energy, in eV", "methods_and_checks": [{"for": ["Si(100)-(2×1), with one OH and one H on each dimer, and every OH on the same side of the row; site 1; (*Si)₂(*SiH)Si(OH); bond to *Si (a back bond)", "Si(100)-(2×1), with one OH and one H on each dimer, and every OH on the same side of the row; site 1; (*Si)₂(*SiH)Si(OH); bond to *SiH (a dimer bond)"], "about": "Plane-wave PAW DFT on slabs in the DFT code, with no zero-point terms. A learned potential proposed the structures, r²SCAN+rVV10 converged them, and any other method is a single point on those. Where 17 saddles from the same search were set against experiments, mostly for small molecules on silicon and metals, r²SCAN+rVV10's energy from the gas was off by 0.38 eV on average (70% of their mean size), and too low in 16. Against seven measured activation energies of eliminations from silanes, halodisilanes and germanes in the gas, r²SCAN+rVV10 with zero-point terms was off by 0.18 eV on average (8%), and missed our mark on the changes between like reactions (0.28 eV off, or about 100% of their mean size). On those molecules ωB97M-V (7%) and CCSD(T) (5%) met our marks. The highest step of one atom's removal didn't predict the measured activation energies of eight whole etches of Si and SiO₂, and missed our mark. Three of those, all by halogens or their atoms, had a stage for which no path to a stable product was found, and the other five were off by 0.8 eV on average (about 80%). RPBE has no dispersion term, so can put a state that dispersion binds, as it does a large adsorbed molecule, far too high. The methods' agreement is therefore also counted without it."}, {"for": ["amorphous SiO₂ with 4.1 OH per nm²; site 1; (*O)₃Si(OH); bond to *O (a back bond)", "amorphous SiO₂ with 4.1 OH per nm²; site 3; (*O)₃Si(OH); bond to *O (a back bond)", "α-cristobalite SiO₂(101) with 4.9 single silanols per nm²; site 1; (*O)₃Si(OH); bond to *O (a back bond)"], "about": "Plane-wave PAW DFT on slabs in the DFT code, with no zero-point terms. A learned potential proposed the structures, r²SCAN+rVV10 converged them, and any other method is a single point on those. Where 17 saddles from the same search were set against experiments, mostly for small molecules on silicon and metals, r²SCAN+rVV10's energy from the gas was off by 0.38 eV on average (70% of their mean size), and too low in 16. Against seven measured activation energies of eliminations from silanes, halodisilanes and germanes in the gas, r²SCAN+rVV10 with zero-point terms was off by 0.18 eV on average (8%), and missed our mark on the changes between like reactions (0.28 eV off, or about 100% of their mean size). On those molecules ωB97M-V (7%) and CCSD(T) (5%) met our marks. The highest step of one atom's removal didn't predict the measured activation energies of eight whole etches of Si and SiO₂, and missed our mark. Three of those, all by halogens or their atoms, had a stage for which no path to a stable product was found, and the other five were off by 0.8 eV on average (about 80%). RPBE has no dispersion term, so can put a state that dispersion binds, as it does a large adsorbed molecule, far too high. The methods' agreement is therefore also counted without it. A value “on a cluster” is a hybrid's on the slab, corrected to the named method on a cluster that is cut from it, and so isn't independent of that hybrid's."}], "members": [{"member": "Si(100)-(2×1), with one OH and one H on each dimer, and every OH on the same side of the row; site 1; (*Si)₂(*SiH)Si(OH); bond to *Si (a back bond)", "r²SCAN+rVV10": -1.48, "HSE06-D3(BJ)": -1.37, "rev-vdW-DF2": -1.39, "RPBE": -0.67, "ωB97M-V": -1.31}, {"member": "Si(100)-(2×1), with one OH and one H on each dimer, and every OH on the same side of the row; site 1; (*Si)₂(*SiH)Si(OH); bond to *SiH (a dimer bond)", "r²SCAN+rVV10": -1.49, "HSE06-D3(BJ)": -1.41, "rev-vdW-DF2": -1.41, "RPBE": -0.72, "ωB97M-V": -1.37}, {"member": "amorphous SiO₂ with 4.1 OH per nm²; site 1; (*O)₃Si(OH); bond to *O (a back bond)", "note": "Its own record lists a doubt.", "r²SCAN+rVV10": -1.41, "CCSD(T) on a cluster": -1.23, "HSE06-D3(BJ)": -1.35, "rev-vdW-DF2": -1.37, "RPBE": -0.85, "ωB97M-V": -1.28}, {"member": "amorphous SiO₂ with 4.1 OH per nm²; site 3; (*O)₃Si(OH); bond to *O (a back bond)", "note": "Its own record lists a doubt.", "r²SCAN+rVV10": -1.45, "CCSD(T) on a cluster": -1.17, "HSE06-D3(BJ)": -1.33, "rev-vdW-DF2": -1.34, "RPBE": -0.78, "ωB97M-V": -1.22}, {"member": "α-cristobalite SiO₂(101) with 4.9 single silanols per nm²; site 1; (*O)₃Si(OH); bond to *O (a back bond)", "r²SCAN+rVV10": -1.48, "CCSD(T) on a cluster": -1.2, "HSE06-D3(BJ)": -1.38, "rev-vdW-DF2": -1.37, "RPBE": -0.71, "ωB97M-V": -1.25}], "agreement": {"margin": 0.03, "all methods but RPBE and CCSD(T) on a cluster": {"on_each_member's_sign": {"agree": 5, "disagree": 0}, "on_each_pair's_order": {"agree": 2, "disagree": 1, "too_close_to_tell": 7}}, "all methods": {"on_each_member's_sign": {"agree": 5, "disagree": 0}, "on_each_pair's_order": {"agree": 0, "disagree": 8, "too_close_to_tell": 2}}, "HSE06-D3(BJ) against r²SCAN+rVV10": {"on_each_member's_sign": {"agree": 5, "disagree": 0}, "on_each_pair's_order": {"agree": 2, "disagree": 0, "too_close_to_tell": 8}, "mean_difference": 0.094, "mean_absolute_difference_as_percent_of_the_mean_size": 6.4, "mean_absolute_difference_in_changes_between_members_as_percent_of_their_mean_size": 78.9}, "rev-vdW-DF2 against r²SCAN+rVV10": {"on_each_member's_sign": {"agree": 5, "disagree": 0}, "on_each_pair's_order": {"agree": 2, "disagree": 0, "too_close_to_tell": 8}, "mean_difference": 0.086, "mean_absolute_difference_as_percent_of_the_mean_size": 5.9, "mean_absolute_difference_in_changes_between_members_as_percent_of_their_mean_size": 89.5}, "ωB97M-V against r²SCAN+rVV10": {"on_each_member's_sign": {"agree": 5, "disagree": 0}, "on_each_pair's_order": {"agree": 2, "disagree": 1, "too_close_to_tell": 7}, "mean_difference": 0.176, "mean_absolute_difference_as_percent_of_the_mean_size": 12.0, "mean_absolute_difference_in_changes_between_members_as_percent_of_their_mean_size": 168.4}, "RPBE against r²SCAN+rVV10": {"on_each_member's_sign": {"agree": 5, "disagree": 0}, "on_each_pair's_order": {"agree": 0, "disagree": 5, "too_close_to_tell": 5}, "mean_difference": 0.716, "mean_absolute_difference_as_percent_of_the_mean_size": 49.0, "mean_absolute_difference_in_changes_between_members_as_percent_of_their_mean_size": 315.8}, "CCSD(T) on a cluster against r²SCAN+rVV10": {"on_each_member's_sign": {"agree": 3, "disagree": 0}, "on_each_pair's_order": {"agree": 0, "disagree": 1, "too_close_to_tell": 2}, "mean_difference": 0.247, "mean_absolute_difference_as_percent_of_the_mean_size": 17.1, "mean_absolute_difference_in_changes_between_members_as_percent_of_their_mean_size": 142.9}}}, {"quantity": "the reaction energy, in eV", "methods_and_checks": [{"for": ["Si(100)-(2×1), with one OH and one H on each dimer, and every OH on the same side of the row; site 1; (*Si)₂(*SiH)Si(OH); bond to *Si (a back bond)", "Si(100)-(2×1), with one OH and one H on each dimer, and every OH on the same side of the row; site 1; (*Si)₂(*SiH)Si(OH); bond to *SiH (a dimer bond)"], "about": "Plane-wave PAW DFT on slabs in the DFT code, with no zero-point terms. A learned potential proposed the structures, r²SCAN+rVV10 converged them, and any other method is a single point on those. Where 17 saddles from the same search were set against experiments, mostly for small molecules on silicon and metals, r²SCAN+rVV10's energy from the gas was off by 0.38 eV on average (70% of their mean size), and too low in 16. Against seven measured activation energies of eliminations from silanes, halodisilanes and germanes in the gas, r²SCAN+rVV10 with zero-point terms was off by 0.18 eV on average (8%), and missed our mark on the changes between like reactions (0.28 eV off, or about 100% of their mean size). On those molecules ωB97M-V (7%) and CCSD(T) (5%) met our marks. The highest step of one atom's removal didn't predict the measured activation energies of eight whole etches of Si and SiO₂, and missed our mark. Three of those, all by halogens or their atoms, had a stage for which no path to a stable product was found, and the other five were off by 0.8 eV on average (about 80%). RPBE has no dispersion term, so can put a state that dispersion binds, as it does a large adsorbed molecule, far too high. The methods' agreement is therefore also counted without it."}, {"for": ["amorphous SiO₂ with 4.1 OH per nm²; site 1; (*O)₃Si(OH); bond to *O (a back bond)", "amorphous SiO₂ with 4.1 OH per nm²; site 3; (*O)₃Si(OH); bond to *O (a back bond)", "α-cristobalite SiO₂(101) with 4.9 single silanols per nm²; site 1; (*O)₃Si(OH); bond to *O (a back bond)"], "about": "Plane-wave PAW DFT on slabs in the DFT code, with no zero-point terms. A learned potential proposed the structures, r²SCAN+rVV10 converged them, and any other method is a single point on those. Where 17 saddles from the same search were set against experiments, mostly for small molecules on silicon and metals, r²SCAN+rVV10's energy from the gas was off by 0.38 eV on average (70% of their mean size), and too low in 16. Against seven measured activation energies of eliminations from silanes, halodisilanes and germanes in the gas, r²SCAN+rVV10 with zero-point terms was off by 0.18 eV on average (8%), and missed our mark on the changes between like reactions (0.28 eV off, or about 100% of their mean size). On those molecules ωB97M-V (7%) and CCSD(T) (5%) met our marks. The highest step of one atom's removal didn't predict the measured activation energies of eight whole etches of Si and SiO₂, and missed our mark. Three of those, all by halogens or their atoms, had a stage for which no path to a stable product was found, and the other five were off by 0.8 eV on average (about 80%). RPBE has no dispersion term, so can put a state that dispersion binds, as it does a large adsorbed molecule, far too high. The methods' agreement is therefore also counted without it. A value “on a cluster” is a hybrid's on the slab, corrected to the named method on a cluster that is cut from it, and so isn't independent of that hybrid's."}], "members": [{"member": "Si(100)-(2×1), with one OH and one H on each dimer, and every OH on the same side of the row; site 1; (*Si)₂(*SiH)Si(OH); bond to *Si (a back bond)", "note": "It's to the lowest product found. The path's own is -0.90 eV in r²SCAN+rVV10.", "r²SCAN+rVV10": -0.99, "HSE06-D3(BJ)": -0.75, "rev-vdW-DF2": -0.86, "RPBE": -0.37, "ωB97M-V": -1.01}, {"member": "Si(100)-(2×1), with one OH and one H on each dimer, and every OH on the same side of the row; site 1; (*Si)₂(*SiH)Si(OH); bond to *SiH (a dimer bond)", "r²SCAN+rVV10": -1.52, "HSE06-D3(BJ)": -1.31, "rev-vdW-DF2": -1.35, "RPBE": -0.83, "ωB97M-V": -1.58}, {"member": "amorphous SiO₂ with 4.1 OH per nm²; site 1; (*O)₃Si(OH); bond to *O (a back bond)", "note": "Its own record lists a doubt. It's to the lowest product found, which is at another bond or site than the path. The path's own is -1.13 eV in r²SCAN+rVV10. ", "r²SCAN+rVV10": -1.66, "CCSD(T) on a cluster": -1.56, "HSE06-D3(BJ)": -1.61, "rev-vdW-DF2": -1.58, "RPBE": -1.48, "ωB97M-V": -1.59}, {"member": "amorphous SiO₂ with 4.1 OH per nm²; site 3; (*O)₃Si(OH); bond to *O (a back bond)", "note": "Its own record lists a doubt. It's to the lowest product found, which is at another bond or site than the path. The path's own is +0.01 eV in r²SCAN+rVV10.", "r²SCAN+rVV10": -1.68, "CCSD(T) on a cluster": -1.61, "HSE06-D3(BJ)": -1.56, "rev-vdW-DF2": -1.55, "RPBE": -1.27, "ωB97M-V": -1.64}, {"member": "α-cristobalite SiO₂(101) with 4.9 single silanols per nm²; site 1; (*O)₃Si(OH); bond to *O (a back bond)", "note": "It's to the lowest product found, which is at another bond or site than the path. The path's own is -0.08 eV in r²SCAN+rVV10.", "r²SCAN+rVV10": -0.52, "CCSD(T) on a cluster": -0.41, "HSE06-D3(BJ)": -0.38, "rev-vdW-DF2": -0.4, "RPBE": -0.12, "ωB97M-V": -0.46}], "agreement": {"margin": 0.03, "all methods but RPBE and CCSD(T) on a cluster": {"on_each_member's_sign": {"agree": 5, "disagree": 0}, "on_each_pair's_order": {"agree": 8, "disagree": 1, "too_close_to_tell": 1}}, "all methods": {"on_each_member's_sign": {"agree": 5, "disagree": 0}, "on_each_pair's_order": {"agree": 8, "disagree": 1, "too_close_to_tell": 1}}, "HSE06-D3(BJ) against r²SCAN+rVV10": {"on_each_member's_sign": {"agree": 5, "disagree": 0}, "on_each_pair's_order": {"agree": 9, "disagree": 0, "too_close_to_tell": 1}, "mean_difference": 0.152, "mean_absolute_difference_as_percent_of_the_mean_size": 11.9, "mean_absolute_difference_in_changes_between_members_as_percent_of_their_mean_size": 15.7}, "rev-vdW-DF2 against r²SCAN+rVV10": {"on_each_member's_sign": {"agree": 5, "disagree": 0}, "on_each_pair's_order": {"agree": 9, "disagree": 0, "too_close_to_tell": 1}, "mean_difference": 0.126, "mean_absolute_difference_as_percent_of_the_mean_size": 9.9, "mean_absolute_difference_in_changes_between_members_as_percent_of_their_mean_size": 6.4}, "ωB97M-V against r²SCAN+rVV10": {"on_each_member's_sign": {"agree": 5, "disagree": 0}, "on_each_pair's_order": {"agree": 8, "disagree": 0, "too_close_to_tell": 2}, "mean_difference": 0.018, "mean_absolute_difference_as_percent_of_the_mean_size": 3.9, "mean_absolute_difference_in_changes_between_members_as_percent_of_their_mean_size": 11.4}, "RPBE against r²SCAN+rVV10": {"on_each_member's_sign": {"agree": 5, "disagree": 0}, "on_each_pair's_order": {"agree": 9, "disagree": 0, "too_close_to_tell": 1}, "mean_difference": 0.46, "mean_absolute_difference_as_percent_of_the_mean_size": 36.1, "mean_absolute_difference_in_changes_between_members_as_percent_of_their_mean_size": 41.5}, "CCSD(T) on a cluster against r²SCAN+rVV10": {"on_each_member's_sign": {"agree": 3, "disagree": 0}, "on_each_pair's_order": {"agree": 2, "disagree": 0, "too_close_to_tell": 1}, "mean_difference": 0.0933, "mean_absolute_difference_as_percent_of_the_mean_size": 7.3, "mean_absolute_difference_in_changes_between_members_as_percent_of_their_mean_size": 3.4}}}]}